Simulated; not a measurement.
{"formula": "BiCu3S3", "space_group": "P2_12_12_1", "property": "the optical frequencies, with the atoms that move in each", "method": {"name": "lattice dynamics at Γ, starting from the crystal as relaxed in PBEsol", "program": "our DFT code", "run_in": "PBEsol", "as_run": ["Our DFT code calculated the vibrations at Γ by perturbation theory in PBEsol, for the relaxed crystal."], "in_general": "The harmonic frequencies at the zone centre of the primitive cell are calculated in the ground state's own method and magnetic order, for a metal or an insulator. They leave out the longitudinal shift, anharmonicity and the rest of the zone, so they can't show that a crystal is stable. Against 15 or more crystals' measurements, r²SCAN's and HSE06's highest frequency was typically 2 or 3% off, more if soft. Our DFT code gives the force constants, or VASP the forces on displaced atoms, from which our own scripts take them. The scripts impose the crystal's symmetry and the acoustic sum rule, and find the modes."}, "notes": ["Our DFT code calculated the vibrations at Γ by perturbation theory in PBEsol, for the relaxed crystal."], "values": {"lowest_optical_vibration_at_Γ_in_cm⁻¹": 27, "highest_vibration_at_Γ_without_the_longitudinal_shift_in_cm⁻¹": 355}, "structure": {"cell": {"a": 6.312, "b": 7.452, "c": 10.472}, "sites": [["Bi", "4a", 0.1034, 0.1584, 0.2624], ["Cu", "4a", -0.014, 0.5591, 0.5519], ["Cu", "4a", 0.01, 0.2127, 0.6039], ["Cu", "4a", 0.1137, 0.3885, 0.9234], ["S", "4a", 0.117, 0.8124, 0.4276], ["S", "4a", 0.1353, 0.8327, 0.0719], ["S", "4a", 0.1482, 0.5465, 0.7431]], "relaxed_in": "PBEsol", "starting_structure": "a measured one from the Crystallography Open Database"}, "notes_on_the_results": {"notes": ["Optical vibrations at Γ in cm⁻¹, each with the element that has the largest share of its kinetic energy: 27 (74% Bi), 39 (54% Bi), 39 (62% Bi), 40 (61% Cu), 42 (61% Cu), 44 (64% Bi), 47 (61% Bi), 49 (53% Bi), 50 (79% Cu), 50 (56% Cu), 53 (73% Bi), 53 (81% Cu), 58 (74% Cu), 59 (84% Cu), 60 (59% Cu), 69 (73% Cu), 69 (90% Cu), 70 (86% Cu), 71 (74% Cu), 72 (67% Cu), 75 (56% Bi), 76 (78% Cu), 77 (66% Cu), 78 (65% Bi), 86 (66% Cu), 88 (40% Bi), 90 (68% Cu), 97 (81% Cu), 98 (69% Cu), 98 (67% Cu), 99 (75% Cu), 109 (84% Cu), 111 (68% Cu), 115 (92% Cu), 116 (76% Cu), 130 (72% Cu), 132 (75% Cu), 136 (79% Cu), 139 (66% Cu), 140 (77% Cu), 141 (72% Cu), 150 (59% Cu), 152 (57% Cu), 154 (87% Cu), 158 (77% Cu), 191 (67% S), 191 (73% S), 206 (87% S), 211 (82% S), 215 (73% S), 218 (76% S), 222 (79% S), 222 (75% S), 234 (75% S), 239 (65% S), 242 (71% S), 246 (70% S), 248 (86% S), 249 (73% S), 250 (87% S), 253 (76% S), 255 (77% S), 257 (78% S), 258 (90% S), 270 (84% S), 282 (91% S), 285 (87% S), 300 (93% S), 306 (92% S), 316 (82% S), 319 (85% S), 325 (80% S), 327 (85% S), 327 (90% S), 328 (85% S), 342 (94% S), 342 (93% S), 346 (78% S), 349 (79% S), 351 (78% S), 355 (78% S). In a polar crystal these are the transverse frequencies.", "Each element's frequency in cm⁻¹, if one of its atoms moved in every primitive cell, all in step, with the other atoms held, as a root mean square over sites and directions: Bi 83, Cu 144 and S 257. The root mean square of all the frequencies at Γ, with the three acoustic ones as zero, is 195 cm⁻¹."]}, "run_times": {"this_calculation": ["Our DFT code, PBEsol DFPT Γ-point phonons with their ground state, 2 runs (28 atoms): 11 min (90 k-points) and 30 min (320 k-points) on 16 vCPUs (Intel Xeon)."]}}